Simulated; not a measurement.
{"material": "amorphous SiO₂/largely crystalline HfO₂ with an oxide layer of Eu", "family": "dipole layers between amorphous silica and largely crystalline hafnia", "design": {"dopant": "Eu", "codopant": null, "share": 50}, "added_cations_1e14_per_cm2": {"Eu": 7.26}, "method": "Learned potentials made this structure. NEP89 quenched the two films, and PET-MAD relaxed them, and then, with every mass set to 25 u, melted the middle of the stack at 5000 K, held it at 3200 K for 4.5 ps, cooled it to 1400 K in 9 ps and then to 100 K, and relaxed it. r²SCAN in VASP at 420 eV (PAW, Γ point, dipole correction) then relaxed it for up to 12 steps, towards 0.12 eV/Å. Atoms tagged 0 stayed where the potentials put them, and those tagged 2 moved as one body. A threshold shift is the vacuum step of a blank, which is the same stack with a layer of HfO₂, less this stack's. The learned potential is poor for open 4f shells, so it melted Y in place of Eu, and only the DFT relaxation tells the two apart. There Eu is trivalent, with its 4f electrons held in the core, so their levels are left out of the gap. Our DFT code has no PAW file of Eu, Gd or Yb with 4f in the core, so VASP calculated these cells. The undoped ones are our DFT code's.", "check_against_measurements": "This method missed its check: for six elements, differences between mean shifts were 0.32 V off, where 0.25 was allowed and predicting no change gives 0.44. That supports a large change's direction, and not its size. The other quantities are unchecked. No measured shift was compared for Eu.", "limits": "There is no silicon channel, gate metal or fixed charge, and the layer was put at the interface by hand. The potentials have no explicit long-range electrostatics. PET-MAD's energies favour large dipoles more than r²SCAN's do, so it probably exaggerates differences between layers. The slab's free faces can set its gap. The melt's height is fixed by an assumed volume for each oxide, which the added thickness mostly repeats.", "note": "This is one small glass. Its step scatters from glass to glass by 0.6 to 1.2 V, depending on the layer, so only the mean of many is a prediction. A state's shares are of its weight inside VASP's PAW spheres, and another division would give other shares.", "zero_of_the_shifts": "The blank only adds HfO₂ to HfO₂, which should shift nothing, yet its vacuum step lies 0.26 ± 0.05 V from that of the stack with no layer, for an unknown cause. So the zero of these shifts is unsure by about that much, and those from the blank were mostly more negative than the measured ones.", "threshold_shift_of_all_cells_V": {"mean": -0.406, "standard_error": 0.071, "cells": 128, "mean_from_the_stack_with_no_layer": -0.141}, "r2SCAN": {"vacuum_step_hafnia_less_silica_eV": -2.421, "slab_gap_eV": 3.478, "highest_filled_state_shares": {"O": 0.94, "Si": 0.0, "Hf": 0.0, "Eu": 0.05}, "lowest_empty_state_shares": {"O": 0.14, "Si": 0.0, "Hf": 0.86, "Eu": 0.0}, "threshold_shift_V": 0.833, "largest_force_left_eV_per_angstrom": 0.183, "dopants": {"Eu": {"effective_coordination_number": 5.16, "oxygen_bond_angstrom": 2.29, "share_of_its_oxygens_on_Si": 0.39, "share_of_its_oxygens_on_Hf": 0.61}}, "Si_O_Si_bridges": 43, "oxygens_on_one_Si": 10, "O_O_bonds": 0}, "structure_from_the_learned_potentials": {"cell_angstrom": [10.5, 10.5, 29.0], "elements": "O Si O O Si O O O O O O O Si Si O O Si Si O O Si O O O O O O Si Si O Si Si O Si Si Si O Si O O O Si Si O O O O O Si Si O O Si Si O O O O O O Si O O O O Si O O O O Si O O O O Hf O O Hf O O O O O O O Hf O O O O O O Hf O O O O Hf O O O Hf Hf O O Hf Hf O O O O O O O O Hf O Hf O Hf Hf O Hf O Hf O Hf O Hf Hf O Hf O O Hf O Hf Hf O O Hf O Hf O O Eu Eu O Eu O O O O O Eu Eu Eu Eu O Eu O O O", "tags": "11101010001001110000010010011111101100010101111100010010000101001011001012222211221111222121212211221211112221111112122212222121211121212221121111111111111111111111", "positions_angstrom": [[2.989, 8.398, 10.584], [2.367, 0.121, 12.117], [10.458, 1.874, 10.274], [10.174, 3.996, 5.108], [5.053, 1.376, 11.424], [6.128, 1.006, 5.586], [5.537, 1.668, 9.931], [4.032, 7.667, 8.209], [0.287, 7.834, 7.424], [8.171, 8.088, 7.773], [5.758, 0.161, 12.193], [9.475, 1.37, 5.499], [5.433, 10.312, 6.48], [2.891, 5.044, 9.203], [9.952, 8.624, 9.77], [9.077, 10.469, 11.472], [9.619, 8.668, 8.173], [2.504, 10.096, 6.742], [2.319, 4.42, 5.486], [2.261, 8.677, 5.939], [0.765, 8.012, 5.879], [6.876, 7.184, 9.798], [1.303, 0.606, 6.369], [10.314, 9.224, 5.268], [10.052, 8.227, 12.466], [5.412, 8.695, 6.162], [7.575, 3.194, 5.41], [3.45, 7.916, 12.072], [1.531, 2.815, 13.354], [10.011, 4.332, 9.792], [8.777, 7.551, 13.236], [8.937, 1.434, 10.772], [1.961, 3.85, 9.93], [4.936, 7.294, 6.905], [6.491, 7.002, 11.352], [0.555, 3.361, 10.56], [6.409, 2.52, 7.712], [6.594, 1.3, 8.773], [6.242, 6.45, 7.352], [4.096, 5.266, 10.209], [8.523, 5.543, 8.332], [10.168, 9.312, 11.242], [10.264, 0.127, 6.153], [8.052, 1.198, 9.421], [1.091, 2.993, 14.923], [7.322, 1.052, 15.643], [5.019, 7.499, 11.874], [8.54, 8.083, 14.784], [9.132, 2.937, 5.816], [0.816, 5.0, 5.74], [6.099, 10.469, 7.963], [3.444, 0.976, 11.28], [6.217, 2.586, 6.087], [9.75, 4.507, 8.205], [2.79, 6.636, 12.793], [9.269, 3.171, 7.42], [0.504, 5.069, 7.338], [4.152, 6.164, 6.028], [0.719, 6.55, 5.176], [1.744, 1.211, 13.161], [3.755, 4.588, 6.259], [2.083, 6.539, 9.038], [2.544, 9.824, 8.334], [3.454, 4.271, 7.823], [1.132, 9.982, 11.317], [7.463, 6.754, 8.345], [6.584, 5.423, 11.664], [8.305, 2.481, 11.802], [3.888, 0.28, 6.339], [4.923, 3.544, 5.76], [2.748, 8.119, 9.017], [9.679, 10.195, 7.616], [1.419, 0.457, 19.584], [2.797, 2.414, 21.872], [0.071, 2.406, 22.067], [4.201, 7.656, 22.362], [2.829, 0.657, 23.823], [8.081, 0.658, 23.824], [10.476, 4.35, 17.935], [5.414, 9.522, 15.269], [0.065, 5.903, 22.071], [8.075, 4.157, 23.838], [1.687, 0.407, 16.556], [0.519, 3.447, 12.211], [3.842, 1.26, 15.275], [3.245, 4.356, 16.031], [9.448, 4.153, 22.363], [2.825, 4.155, 23.833], [0.39, 0.651, 23.882], [2.752, 3.869, 13.293], [2.789, 5.9, 21.875], [1.252, 5.083, 19.157], [8.039, 5.9, 21.877], [8.115, 5.912, 19.803], [8.048, 2.416, 21.877], [0.072, 9.401, 22.063], [6.291, 7.116, 16.74], [4.147, 7.762, 20.239], [1.539, 2.405, 23.455], [8.078, 7.654, 23.828], [6.809, 7.403, 19.709], [5.637, 7.66, 23.892], [2.57, 2.337, 16.286], [7.445, 2.732, 16.625], [9.082, 2.592, 17.87], [3.779, 2.447, 18.097], [4.201, 4.157, 22.362], [6.79, 2.409, 23.459], [5.318, 9.405, 22.07], [9.341, 4.104, 20.168], [9.095, 9.485, 17.852], [1.669, 7.758, 19.572], [5.62, 5.245, 14.235], [3.743, 4.056, 20.208], [0.183, 5.387, 16.237], [0.387, 7.654, 23.887], [5.172, 3.853, 18.682], [5.641, 0.657, 23.885], [9.453, 7.652, 22.359], [5.634, 4.157, 23.891], [8.131, 9.224, 19.587], [4.207, 0.659, 22.358], [2.826, 7.654, 23.83], [6.785, 5.906, 23.462], [5.322, 2.41, 22.069], [8.04, 2.558, 19.781], [5.314, 5.908, 22.076], [4.823, 5.723, 15.926], [2.796, 9.404, 21.874], [2.77, 6.116, 19.759], [2.741, 9.386, 19.726], [6.727, 4.327, 19.905], [1.538, 9.401, 23.455], [3.728, 9.074, 17.962], [8.048, 9.404, 21.875], [2.633, 2.158, 19.72], [0.384, 4.152, 23.889], [9.458, 0.653, 22.357], [6.788, 9.406, 23.457], [3.891, 0.689, 20.255], [1.214, 2.663, 18.034], [1.534, 5.901, 23.459], [9.254, 7.613, 20.225], [5.321, 7.84, 18.438], [8.976, 5.946, 13.513], [6.522, 9.489, 18.36], [3.335, 9.449, 15.761], [0.045, 0.66, 17.922], [8.126, 3.896, 15.189], [7.653, 4.124, 12.965], [7.518, 7.843, 12.28], [5.294, 2.676, 12.444], [6.546, 2.223, 18.501], [4.361, 5.87, 18.335], [5.961, 4.148, 16.849], [7.313, 9.324, 16.243], [5.644, 0.88, 14.16], [8.536, 5.984, 15.772], [4.404, 4.863, 12.252], [8.878, 0.681, 20.079], [1.897, 5.514, 14.723], [3.091, 9.335, 12.952], [3.32, 7.072, 15.583], [8.678, 5.424, 17.939]]}, "structure_after_r2SCAN": {"cell_angstrom": [10.5, 10.5, 29.0], "elements": "O Si O O Si O O O O O O O Si Si O O Si Si O O Si O O O O O O Si Si O Si Si O Si Si Si O Si O O O Si Si O O O O O Si Si O O Si Si O O O O O O Si O O O O Si O O O O Si O O O O Hf O O Hf O O O O O O O Hf O O O O O O Hf O O O O Hf O O O Hf Hf O O Hf Hf O O O O O O O O Hf O Hf O Hf Hf O Hf O Hf O Hf O Hf Hf O Hf O O Hf O Hf Hf O O Hf O Hf O O Eu Eu O Eu O O O O O Eu Eu Eu Eu O Eu O O O", "tags": "11101010001001110000010010011111101100010101111100010010000101001011001012222211221111222121212211221211112221111112122212222121211121212221121111111111111111111111", "positions_angstrom": [[3.125, 8.4, 10.562], [2.43, 0.083, 12.08], [10.423, 1.889, 10.331], [10.174, 3.996, 5.108], [5.018, 1.298, 11.293], [6.128, 1.006, 5.586], [5.465, 1.71, 9.828], [4.032, 7.667, 8.209], [0.287, 7.834, 7.424], [8.171, 8.088, 7.773], [5.806, 0.06, 11.944], [9.475, 1.37, 5.499], [5.433, 10.312, 6.48], [2.897, 5.07, 9.189], [10.0, 8.584, 9.744], [9.157, 10.38, 11.467], [9.619, 8.668, 8.173], [2.504, 10.096, 6.742], [2.319, 4.42, 5.486], [2.261, 8.677, 5.939], [0.765, 8.012, 5.879], [6.929, 7.271, 9.787], [1.303, 0.606, 6.369], [10.314, 9.224, 5.268], [10.341, 8.209, 12.364], [5.412, 8.695, 6.162], [7.575, 3.194, 5.41], [3.623, 7.904, 12.018], [1.64, 2.774, 13.343], [10.007, 4.322, 9.811], [9.106, 7.54, 13.153], [8.933, 1.358, 10.825], [1.969, 3.884, 9.962], [4.936, 7.294, 6.905], [6.666, 7.033, 11.348], [0.57, 3.365, 10.587], [6.409, 2.52, 7.712], [6.594, 1.3, 8.773], [6.242, 6.45, 7.352], [4.149, 5.306, 10.137], [8.523, 5.543, 8.332], [10.3, 9.296, 11.162], [10.264, 0.127, 6.153], [8.023, 1.187, 9.488], [1.414, 2.917, 14.967], [7.9, 1.06, 15.494], [5.213, 7.534, 11.904], [8.977, 8.104, 14.684], [9.132, 2.937, 5.816], [0.816, 5.0, 5.74], [6.099, 10.469, 7.963], [3.433, 0.935, 11.18], [6.217, 2.586, 6.087], [9.75, 4.507, 8.205], [2.98, 6.616, 12.73], [9.269, 3.171, 7.42], [0.504, 5.069, 7.338], [4.152, 6.164, 6.028], [0.719, 6.55, 5.176], [1.804, 1.163, 13.131], [3.755, 4.588, 6.259], [2.078, 6.563, 9.063], [2.544, 9.824, 8.334], [3.454, 4.271, 7.823], [1.231, 10.007, 11.194], [7.463, 6.754, 8.345], [6.801, 5.437, 11.552], [8.246, 2.239, 11.981], [3.888, 0.28, 6.339], [4.923, 3.544, 5.76], [2.764, 8.139, 9.012], [9.679, 10.195, 7.616], [1.996, 0.283, 19.38], [3.342, 2.229, 21.654], [0.617, 2.221, 21.849], [4.747, 7.471, 22.145], [3.375, 0.472, 23.606], [8.626, 0.473, 23.606], [11.01, 4.186, 17.821], [5.939, 9.562, 14.97], [0.61, 5.718, 21.854], [8.62, 3.972, 23.62], [2.266, 0.322, 16.35], [0.526, 3.415, 12.263], [4.361, 1.285, 15.002], [3.726, 4.248, 15.854], [9.994, 3.968, 22.145], [3.371, 3.97, 23.615], [0.936, 0.466, 23.664], [2.858, 3.808, 13.147], [3.334, 5.715, 21.657], [1.783, 4.896, 19.057], [8.584, 5.715, 21.659], [8.614, 5.719, 19.629], [8.593, 2.231, 21.659], [0.617, 9.216, 21.846], [6.768, 7.004, 16.548], [4.699, 7.591, 20.041], [2.084, 2.22, 23.237], [8.623, 7.469, 23.61], [7.35, 7.202, 19.47], [6.182, 7.475, 23.674], [3.104, 2.247, 16.098], [8.03, 2.711, 16.468], [9.642, 2.434, 17.712], [4.323, 2.299, 17.886], [4.747, 3.972, 22.144], [7.335, 2.224, 23.242], [5.863, 9.22, 21.853], [9.887, 3.915, 19.987], [9.621, 9.253, 17.699], [2.248, 7.593, 19.321], [6.098, 5.052, 14.103], [4.307, 3.87, 20.015], [0.668, 5.399, 16.25], [0.932, 7.469, 23.669], [5.723, 3.676, 18.504], [6.186, 0.472, 23.667], [9.998, 7.467, 22.142], [6.18, 3.972, 23.673], [8.667, 9.021, 19.407], [4.752, 0.474, 22.141], [3.371, 7.468, 23.612], [7.33, 5.721, 23.245], [5.868, 2.224, 21.852], [8.584, 2.379, 19.583], [5.86, 5.723, 21.858], [5.3, 5.579, 15.781], [3.341, 9.219, 21.656], [3.309, 5.948, 19.55], [3.312, 9.222, 19.504], [7.258, 4.131, 19.76], [2.083, 9.216, 23.237], [4.294, 8.934, 17.755], [8.593, 9.219, 21.657], [3.188, 1.991, 19.505], [0.929, 3.967, 23.671], [10.004, 0.468, 22.139], [7.333, 9.22, 23.239], [4.451, 0.517, 20.051], [1.773, 2.532, 17.915], [2.079, 5.716, 23.241], [9.781, 7.402, 20.035], [5.845, 7.689, 18.249], [9.406, 5.965, 13.421], [7.026, 9.348, 18.269], [3.847, 9.381, 15.457], [0.576, 0.491, 17.705], [8.674, 3.903, 15.073], [8.058, 4.225, 12.877], [7.77, 7.781, 12.282], [5.294, 2.565, 12.31], [7.1, 2.09, 18.298], [4.877, 5.704, 18.137], [6.48, 4.046, 16.694], [7.765, 9.368, 16.092], [6.232, 0.981, 13.826], [9.006, 6.004, 15.747], [4.624, 4.744, 12.128], [9.41, 0.497, 19.886], [2.266, 5.508, 14.646], [3.189, 9.311, 12.912], [3.88, 6.961, 15.414], [9.126, 5.124, 17.808]]}, "run_times": ["melt and quench of 2 cells with the learned potential PET-MAD, 64 runs (164 atoms): 2,331 to 5,099 s each on 4 vCPUs (AMD EPYC, Intel Xeon).", "r²SCAN relaxation in VASP, 128 runs (164 atoms): 930 to 4,250 s each on 16 vCPUs (AMD EPYC, Intel Xeon).", "HSE06 single point in VASP, 4 runs (164 atoms): 1,273 to 1,551 s each on 16 vCPUs (AMD EPYC)."]}